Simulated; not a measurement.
{"formula": "Ba3ZnIr2O9", "space_group": "P6_3/mmc", "property": "a calculation that gave no result", "of": {"calculation": "the phonons' Boltzmann equation", "settings": {"functional": "r2SCAN", "temperature": 300, "grain": 100}}, "method": {"name": "the phonons' Boltzmann equation, for the crystal as relaxed in r²SCAN", "program": "dft"}, "notes": ["The remaining notes are on the crystal's structure and ground state.", "The magnetic orders were compared without spin–orbit coupling, which is strong on Ir, and can change which is lowest.", "r²SCAN can choose the wrong magnetic order, or give one to a crystal that really has none."], "caution": "The crystal's structure or ground state is in some doubt; see the notes after the results.", "structure": {"cell": {"a": 5.764, "c": 14.219}, "sites": [["Ba", "2b", 0, 0, 0.25], ["Ba", "4f", "1/3", "2/3", 0.0837], ["Zn", "2a", 0, 0, 0], ["Ir", "4f", "1/3", "2/3", 0.6607], ["O", "6h", 0.51, 0.02, 0.25], ["O", "12k", 0.1729, 0.3458, 0.5835]], "relaxed_in": "r²SCAN", "starting_structure": "a calculated one from the Materials Project"}, "ground_state": {"method": "r²SCAN", "program": "dft", "energy_above_hull_meV_per_atom": 9, "magnetic_order": "antiferromagnetic"}, "notes_on_the_results": {"notes": ["The conductivity isn't settled, since in 2 of the first 2 pairs of displaced supercells the electrons settled with other magnetic moments than the crystal's at rest. The supercells have other k-points and another smearing than the ground state, which can change a metal's moments too.", "The remaining notes are on the crystal's structure and ground state.", "Without a U, the gap in r²SCAN of a compound with moments on an open d shell can be several times too narrow.", "By the formula's charges, its Ir has four 5d electrons, and in an octahedron spin–orbit coupling usually leaves such an ion with no moment (J = 0). So the real crystal may well have no moments on Ir, and no order of them. In our tests K₂OsBr₆ and Ba₂YIrO₆ kept their moments even with the coupling, though both are really non-magnetic (Warzanowski et al., doi:10.1103/PhysRevB.108.125120, 2023; and Hammerath et al., arXiv:1707.06027, 2017)."]}, "run_times": {"this_calculation": ["Drawing of randomly displaced supercells: 4 s on 4 vCPUs (AMD EPYC).", "r²SCAN single point, 4 runs (spin-polarised): from 8.1 min to 17 min (both of those: 180 atoms, 12 k-points) on 16 vCPUs, summing to 56 min.", "Together these used 15 vCPU-hours."]}}